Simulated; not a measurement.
{"formula": "HfTi2Mn", "space_group": "Immm", "property": "electric field gradients and quadrupole couplings", "method": {"name": "r²SCAN", "program": "dft", "known_error": "In our tests on 74 crystals, 83 quadrupole couplings of various elements lay typically 10% from the measured ones, and within 25% four times in five, though small ones can be far off."}, "notes": ["The gradients are for atoms at rest. Vzz is the tensor's principal value of largest size. A coupling is the size of eQVzz/h, for the isotope's tabulated quadrupole moment Q (Stone, IAEA, INDC(NDS)-0833, 2021).", "Spin–orbit coupling is left out, which can move the gradients at and beside Hf. In our tests it moved some heavy elements' by next to nothing, and Bi's in Bi₂Se₃ by over half."], "caution": "Some of these results are doubtful; see the notes after them.", "values": {"sites": {"Hf": {"Vzz_1e21_V_per_m2": -16.3, "asymmetry": 0.2, "isotope": "177Hf", "quadrupole_coupling_size_MHz": 1330, "highest_NQR_line_MHz": 284}, "Ti": {"Vzz_1e21_V_per_m2": 3.25, "asymmetry": 0.06, "isotope": "49Ti", "quadrupole_coupling_size_MHz": 19.4, "highest_NQR_line_MHz": 4.16}, "Mn": {"Vzz_1e21_V_per_m2": 3.82, "asymmetry": 0.29, "Vzz_axis": "along c", "isotope": "55Mn", "quadrupole_coupling_size_MHz": 30.5, "highest_NQR_line_MHz": 8.99}}}, "structure": {"cell": {"a": 3.103, "b": 4.584, "c": 9.245}, "sites": [["Hf", "2a", 0, 0, 0], ["Ti", "4j", 0.5, 0, 0.2892], ["Mn", "2c", 0.5, 0.5, 0]], "relaxed_in": "r²SCAN", "starting_structure": "a calculated one from the Alexandria database"}, "ground_state": {"method": "r²SCAN", "program": "dft", "energy_above_hull_meV_per_atom": 21, "magnetic_order": "none"}, "notes_on_the_results": {"notes": ["By Löwdin's projections, Mn's d orbitals hold 6.07 electrons, and dxy + dx²−y² − (dxz + dyz)/2 − dz² is +0.02, with z along the axis of Vzz. These counts move charge from anions to cations, so they compare only between sites with like neighbours, and to about 0.03 electron. A positive imbalance makes Vzz more positive, but uneven p orbitals, which aren't counted, often outweigh it.", "At Hf and Ti, a coarser mesh of k-points may change the gradient by up to a quarter, or by 0.04 × 10²¹ V/m² where it is small."]}, "run_times": {"this_property": ["r²SCAN single point with electric field gradients, 2 runs (4 atoms): 18 s (6,000 k-points) and 37 s (15,552 k-points) on 16 vCPUs (AMD EPYC).", "r²SCAN single point (4 atoms, 3,000 k-points): 36 s on 4 vCPUs (AMD EPYC).", "Together these used 17 vCPU-minutes."]}}